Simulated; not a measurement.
{"material": "I4/mmm MoSi₂(001) on P4/nmm ZrSiSe(001)", "family": "joints between two conductors", "design": {"substrate": "ZrSiSe", "film": "MoSi2", "fit": 1}, "method": "One abrupt interface between two stoichiometric slabs in vacuum, at 0 K, with the film strained to the substrate. Indices are on the axes of each space group's standard setting. Each crystal was relaxed beforehand in r²SCAN+rVV10 in VASP. The learned potential PET-MAD ranked its faces and endings, and with D3 chose the arrangement, and but for magnetic metals and some other magnets set the film's thinning and inner displacements and each slab's far face, which DFT holds as they are. r²SCAN+rVV10 in our DFT code (PAW, 480 eV, dipole correction) relaxed up to 6 Å on each side of the interface, and the same atoms of each slab alone, for up to three pairs of endings. The values are those of the pair with the highest work of separation less the cost of its two cuts, which is the potential's less what the bare slabs gain in DFT.", "check_against_measurements": {"summary": "The works were compared with published values for 30 pairs. The 6 pairs of solid elements, whose values rest on estimated surface energies, were 0.27 J/m² off (root mean square), but the 24 of a metal on a carbide, nitride or boride, mostly measured as liquid drops and then raised by 28% (the median by which the solid metals' calculated surface energies exceed their liquids' measured surface tensions), were 1.3 J/m² too high on average, and their differences hardly beat predicting none (1.15 against 1.26 J/m²). The work functions of 41 faces, nearly all of elements, were 0.31 eV off, and 0.11 eV too low on average. Works between other compounds, and the distance, are unchecked. About a fifth of the library was added after this comparison: most of its magnets, ordered alloys and semimetals, every crystal of over 24 atoms, and those with Pr, Nd or a noble gas.", "properties": {"work of separation": {"bar": "missed, with an error in a change of 1.18 J/m², against a bar of 0.45 and 1.44 for predicting no change", "least_change_taken_as_resolved": "1.45 J/m²"}, "contact potential": {"bar": "missed, with an error in a change of 0.41 eV, against a bar of 0.30 and 0.82 for predicting no change", "least_change_taken_as_resolved": "0.45 eV"}}}, "warnings": ["Nothing tests how far the two crystals would react in time, or whether this interface could be grown. Other faces, endings or oxygen contents can give very different values."], "caution": "Some of these results are doubtful; see the notes after them.", "substrate": {"formula": "ZrSiSe", "space_group": "P4/nmm", "lattice_lengths_A": [3.61, 3.61, 8.538], "face": "(001)", "cells_in_the_ending": 1, "outer_planes_before_relaxing": "Se, Zr at 1.0 Å", "on_the_relaxed_bare_face": "each element's outermost atom lies at a depth of 0.0 Å for Se, 1.1 Å for Zr and 3.3 Å for Si", "bare_work_function_eV": 4.88}, "film": {"formula": "MoSi2", "space_group": "I4/mmm", "lattice_lengths_A": [3.198, 3.198, 7.817], "face": "(001)", "cells_in_the_ending": 1, "outer_planes_before_relaxing": "Si, Mo at 1.3 Å, Si at 2.6 Å", "on_the_relaxed_bare_face": "each element's outermost atom lies at a depth of 0.0 Å for Si and 1.2 Å for Mo", "note": "The lattice lengths are the unstrained crystal's, and the bare levels the strained film's.", "bare_work_function_eV": 4.6}, "fit": "5 cells of MoSi₂(001) on 4 of ZrSiSe(001), with [2-10] along [100], in 52.1 Å² and 93 atoms; the film is strained by +1.0% and +1.0% in the plane and +0.0% along its normal", "values": {"work_of_separation_J_per_m2": 0.78, "shortest_distance_across_A": 2.6, "contact_potential_eV": -0.28}, "standard_errors": {}, "definitions": {"work_of_separation_J_per_m2": "The energy to part the interface into two relaxed slabs, with the film still strained.", "shortest_distance_across_A": "The shortest distance between an atom of the substrate and one of the film.", "contact_potential_eV": "The film's work function less the substrate's, on the bare faces that join."}, "search": ["the learned potential PET-MAD, with D3's dispersion, relaxed 32 placings, and has a work of separation of 0.85 J/m² for this one", "ZrSiSe ends, before relaxing and in one cell of its face, in Se, Zr at 1.0 Å", "MoSi₂ ends, before relaxing and in one cell of its face, in Si, Mo at 1.3 Å, Si at 2.6 Å"], "other_endings": [], "bonding": "shortest distance across 2.60 Å (Si–Se, the film's atom first); contacts within 1.17 times their covalent radii and 0.7 Å of both atoms' shortest: Si–Se 7.7 per nm² at 2.60–2.63 Å, Si–Zr 1.9 per nm² at 3.31 Å", "structure": {"cell_A": [[7.219, 0.0, 0.0], [0.0, 7.219, 0.0], [0.0, 0.0, 40.96]], "symbols": "Se Zr Si Si Zr Se Se Zr Si Si Zr Se Se Zr Si Si Zr Se Se Zr Si Si Zr Se Se Zr Si Si Zr Se Se Zr Si Si Zr Se Se Zr Si Si Zr Se Se Zr Si Si Zr Se Si Mo Si Si Mo Si Si Mo Si Si Mo Si Si Mo Si Si Mo Si Si Mo Si Si Mo Si Si Mo Si Si Mo Si Si Mo Si Si Mo Si Si Mo Si Si Mo Si Si Mo Si", "substrate_atoms": 48, "positions_from_the_learned_potential_A": [[1.8, 0.0, 6.71], [7.22, 1.81, 7.84], [7.22, 0.0, 9.99], [1.8, 1.8, 9.99], [1.8, 0.0, 12.14], [0.0, 1.8, 13.17], [1.8, 0.0, 15.34], [0.0, 1.8, 16.37], [7.21, 7.21, 18.53], [1.81, 1.8, 18.5], [1.81, 0.0, 20.61], [0.09, 1.79, 21.75], [1.8, 3.61, 6.71], [7.22, 5.42, 7.84], [7.22, 3.61, 9.99], [1.8, 5.41, 9.99], [1.8, 3.61, 12.14], [0.0, 5.41, 13.17], [1.8, 3.61, 15.34], [0.0, 5.41, 16.37], [7.21, 3.6, 18.5], [1.8, 5.42, 18.5], [1.81, 3.61, 20.58], [7.2, 5.33, 21.75], [5.41, 0.0, 6.71], [3.61, 1.81, 7.84], [3.61, 0.0, 9.99], [5.41, 1.8, 9.99], [5.41, 0.0, 12.14], [3.61, 1.8, 13.17], [5.41, 0.0, 15.34], [3.61, 1.8, 16.37], [3.62, 0.0, 18.53], [5.42, 1.79, 18.53], [5.42, 0.0, 20.76], [3.63, 1.89, 21.75], [5.41, 3.61, 6.71], [3.61, 5.42, 7.84], [3.61, 3.61, 9.99], [5.41, 5.41, 9.99], [5.41, 3.61, 12.14], [3.61, 5.41, 13.17], [5.41, 3.61, 15.34], [3.61, 5.41, 16.37], [3.61, 3.61, 18.5], [5.41, 5.42, 18.54], [5.41, 3.61, 20.61], [3.53, 5.43, 21.75], [5.42, 0.02, 34.25], [6.14, 2.19, 33.02], [5.42, 0.02, 31.76], [4.7, 5.08, 30.46], [5.42, 0.03, 29.2], [6.14, 2.18, 27.91], [5.43, 0.02, 26.59], [6.13, 2.2, 25.36], [5.43, 0.02, 24.01], [6.87, 4.35, 34.25], [0.37, 6.52, 33.02], [6.87, 4.36, 31.76], [6.15, 2.19, 30.46], [6.87, 4.36, 29.2], [0.36, 6.53, 27.91], [6.87, 4.35, 26.64], [0.39, 6.54, 25.37], [6.89, 4.41, 24.16], [2.54, 5.8, 34.25], [3.26, 0.75, 33.02], [2.54, 5.8, 31.76], [1.81, 3.64, 30.46], [2.54, 5.8, 29.2], [3.27, 0.74, 27.91], [2.54, 5.8, 26.64], [3.25, 0.73, 25.36], [2.59, 5.77, 24.16], [3.98, 2.91, 34.25], [4.7, 5.08, 33.02], [3.98, 2.91, 31.76], [3.26, 0.75, 30.46], [3.98, 2.91, 29.2], [4.71, 5.09, 27.91], [3.98, 2.91, 26.64], [4.73, 5.06, 25.37], [3.96, 2.86, 24.16], [1.09, 1.47, 34.25], [1.81, 3.63, 33.02], [1.09, 1.47, 31.76], [0.37, 6.52, 30.46], [1.09, 1.47, 29.2], [1.81, 3.64, 27.91], [1.1, 1.47, 26.64], [1.82, 3.63, 25.32], [1.04, 1.49, 24.16]], "relaxed_positions_A": [[1.8, 0.0, 6.71], [7.22, 1.81, 7.84], [7.22, 0.0, 9.99], [1.8, 1.8, 9.99], [1.8, 0.0, 12.14], [0.0, 1.8, 13.17], [1.8, 0.0, 15.34], [0.0, 1.8, 16.37], [7.21, 7.21, 18.54], [1.81, 1.8, 18.52], [1.81, 0.0, 20.65], [0.06, 1.8, 21.74], [1.8, 3.61, 6.71], [7.22, 5.42, 7.84], [7.22, 3.61, 9.99], [1.8, 5.41, 9.99], [1.8, 3.61, 12.14], [0.0, 5.41, 13.17], [1.8, 3.61, 15.34], [0.0, 5.41, 16.37], [7.21, 3.6, 18.53], [1.8, 5.42, 18.53], [1.81, 3.61, 20.64], [7.21, 5.36, 21.74], [5.41, 0.0, 6.71], [3.61, 1.81, 7.84], [3.61, 0.0, 9.99], [5.41, 1.8, 9.99], [5.41, 0.0, 12.14], [3.61, 1.8, 13.17], [5.41, 0.0, 15.34], [3.61, 1.8, 16.37], [3.62, 0.01, 18.54], [5.42, 1.8, 18.54], [5.41, 0.0, 20.74], [3.62, 1.86, 21.74], [5.41, 3.61, 6.71], [3.61, 5.42, 7.84], [3.61, 3.61, 9.99], [5.41, 5.41, 9.99], [5.41, 3.61, 12.14], [3.61, 5.41, 13.17], [5.41, 3.61, 15.34], [3.61, 5.41, 16.37], [3.62, 3.62, 18.52], [5.41, 5.42, 18.54], [5.41, 3.61, 20.65], [3.56, 5.43, 21.74], [5.42, 0.02, 34.29], [6.14, 2.19, 33.06], [5.42, 0.03, 31.81], [4.7, 5.08, 30.51], [5.42, 0.03, 29.24], [6.14, 2.19, 27.95], [5.42, 0.03, 26.62], [6.11, 2.21, 25.38], [5.42, 0.02, 24.06], [6.87, 4.36, 34.29], [0.37, 6.52, 33.06], [6.87, 4.36, 31.81], [6.15, 2.19, 30.51], [6.87, 4.36, 29.24], [0.36, 6.53, 27.95], [6.88, 4.36, 26.66], [0.39, 6.56, 25.39], [6.9, 4.45, 24.16], [2.54, 5.8, 34.29], [3.26, 0.75, 33.06], [2.54, 5.8, 31.81], [1.81, 3.64, 30.51], [2.54, 5.8, 29.24], [3.27, 0.74, 27.95], [2.54, 5.79, 26.65], [3.24, 0.72, 25.39], [2.62, 5.77, 24.16], [3.98, 2.91, 34.29], [4.7, 5.08, 33.06], [3.98, 2.91, 31.81], [3.26, 0.75, 30.51], [3.98, 2.91, 29.24], [4.71, 5.09, 27.95], [3.97, 2.91, 26.65], [4.73, 5.06, 25.39], [3.95, 2.83, 24.16], [1.09, 1.47, 34.29], [1.81, 3.63, 33.06], [1.09, 1.47, 31.81], [0.37, 6.52, 30.51], [1.09, 1.47, 29.24], [1.81, 3.64, 27.95], [1.09, 1.48, 26.65], [1.81, 3.64, 25.29], [1.01, 1.5, 24.16]], "largest_force_eV_per_A": 0.021}, "notes_on_the_results": {"warnings": ["ZrSiSe has few states at its Fermi level, which its faces, strain or doping can therefore move, and it's calculated without spin–orbit coupling."]}, "run_times": ["structure search with the learned potential PET-MAD and D3 (93 atoms): 86 s on 16 vCPUs (AMD EPYC).", "r²SCAN+rVV10 relaxation of a slab in our DFT code, 3 runs (45 to 93 atoms): 26 to 71 s each on 16 vCPUs (AMD EPYC).", "r²SCAN+rVV10 single point of a slab in our DFT code (93 atoms): 189 s on 60 vCPUs (Intel Xeon).", "r²SCAN+rVV10 single point of a slab in our DFT code, 2 runs (45 to 48 atoms): 29 to 127 s each on 16 vCPUs (AMD EPYC)."]}